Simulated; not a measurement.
{"defect": "Ga in place of Si", "place": "0.8 Å into the amorphous Si₃N₄ from interface 2, the N face, (000-1), of Al₀.₂₅Ga₀.₇₅N under Si₃N₄", "stack": "Si₃N₄ on the polar faces of Al₀.₂₅Ga₀.₇₅N", "series": ["Ga on the Si site of amorphous Si₃N₄ in a stack of Si₃N₄ on the polar faces of Al₀.₂₅Ga₀.₇₅N, by its depth at interface 2, the N face, (000-1), of Al₀.₂₅Ga₀.₇₅N under Si₃N₄"], "model": "The clean cell has 292 atoms and is 11.5 × 11.5 Å in the plane. It repeats 12 Å of Al₀.₂₅Ga₀.₇₅N and 11 Å of amorphous Si₃N₄, with no vacuum. In the plane the Al₀.₂₅Ga₀.₇₅N has r²SCAN's lattice constant of GaN (a = 3.184 Å). About a quarter of each plane's cations are Al, at random, but its band edges are an ordered alloy's. The film is one small network of about 3.0 g/cm³, which stands in for the glass. 10% of its atoms are H, which its band edges and permittivity leave out. Interface 1 has ten Ga–N and three Al–N bonds to the film. Interface 2 has seven N–Si bonds to the film, with three threefold N atoms left unbonded to it. Both faces' bonding was chosen by counting electrons, to fill every bond and to offset the crystal's polarisation. In r²SCAN the highest filled level, which lies mostly on N in the film, is 0.5 eV over the channel's valence edge. The cell has one twofold N atom, five fourfold N atoms and one fivefold Si atom. The cell has the bonds of a model of Si₃N₄ on the polar faces of GaN. That is one of 48 networks that were annealed by switching bonds under a model of springs, with 21 H atoms on chosen sorts of site. The learned potential PET-MAD relaxed the lowest, and r²SCAN chose among eight for a low energy, a clean gap, a small field in the channel and a usual density. The cell was aged until 47 anneals and pushes with PET-MAD proposed nothing that r²SCAN put 0.01 eV lower. r²SCAN then relaxed its atoms and its period. A real interface has many local structures, and this is only one.", "method": "Plane-wave PAW DFT in our DFT code, with waves that fade out about a cutoff of 510 eV and end at 561, the one k-point (¼, ¼, ¼) and 0.01 eV of Gaussian smearing. The meta-GGA r²SCAN and the screened hybrid HSE06 each relaxed all the atoms, at a fixed lattice. The learned potential PET-MAD, which knows no charge, relaxed 50 starts near this site and proposed 7 forms. Rough neutral single points, and then the relaxed states' orbitals, suggested which charges could be stable with the Fermi level between about 0.0 and 5.0 eV on HSE06's scale below. No charge past ±4 was tried, nor past ±2 in a cell that differs from the clean one only by an O atom or an added H. r²SCAN relaxed the likeliest forms, and some that were built by rule, with the charge +1, 0 or −1. In each charge that it held, it also relaxed any new form among the lowest two that another learned potential found from those forms and 32 or more distortions. That search had two rounds, whose starts and forms are counted together, repeats included. The second had more and other distortions, and handed up to twice as many forms to r²SCAN. HSE06 relaxed the lowest of them and further starts, with the charge +1, 0 or −1. Each charge's lowest state was then solved again, in every functional, with a free spin and a search for lower electronic states. A charge counts only if it stays at the defect. Its periodic images are removed by this study's own solution of Komsa and Pasquarello's model, with a Gaussian charge and a fitted dipole between layers of calculated permittivity, lined up at the far atoms. As a check, HSE06 relaxed each state again in a cell of twice the area, without that search. A layer's band edges are calculated apart, in the same functional on a k-mesh, and lined up by the potential at its inner atoms. They are the bulk material's, and lack a thin layer's confinement, though a monolayer's are those of the lone sheet. A crystal's have r²SCAN's shift from spin–orbit coupling, which nothing else has, and a glass's lie in the tails of its bands. No energy has vibrations or temperature.", "known_errors": "Against 10 measured levels of dangling bonds at Si and SiC under SiO₂, HSE06 was 0.58 eV off on average (28% of the gap). That failed our check, as it did no better between like cases than predicting no change. On Si its +1/0 levels were on average 0.31 eV too low (28%), and its 0/−1 levels 0.13 eV too high (12%). On SiC those of a C adatom over a second-layer C, which may not be the measured centre, were 2.01 eV too high (62%). On the hollow site, which was tried afterwards, its +1/0 level was 0.43 eV too low (13%), and its 0/−1 level 0.92 eV too high (28%). Against 46 measured levels of main-group defects in bulk crystals, placed in the middle of such stacks' channels, HSE06 gave a value for 43, and was 0.13 eV off on average (7% of the gap). That missed our marks, but beat predicting no change between like cases. Against 24 measured levels of transition metals placed likewise, HSE06 was 0.18 eV off on average (13% of the gap). That passed our check. Against 9 measured levels in insulators, which are less surely assigned, HSE06 gave a value for 7, and was 0.54 eV off on average (8% of the insulator's calculated gap), mostly too low. That missed our marks, but beat predicting no change between like cases. Against 36 measured valence offsets at insulators, HSE06 was 0.73 eV off on average (36% of their size), mostly too low. That missed our marks, but beat predicting no change between like cases. HSE06's isotropic hyperfine couplings were a median of 22% from 9 measured ones. That missed our marks, but beat predicting no change between like cases. This stack's HSE06 barrier for holes from Al₀.₂₅Ga₀.₇₅N into amorphous Si₃N₄, at its (0001) face, is 0.83 eV (19% of the latter layer's calculated gap) under one laboratory's measurement. This stack's HSE06 barrier for electrons from Al₀.₂₅Ga₀.₇₅N into amorphous Si₃N₄, at its (0001) face, is 0.70 eV (94%) over one laboratory's measurement. At the nitride's K centre (a dangling bond on Si with three N behind it), HSE06 had the neutral's spin on that Si, as measured, at 6 of 6 sites, and the measured negative U at 2 of 6 sites (with no value at 1). The mean of its two levels was 1.22 eV too low (27% of the gap). This is no independent check. A 4×4 k-mesh moved r²SCAN's formation energies of seven defects by up to 0.03 eV (about 1%) in a stack on Si that is 12 Å wide, and a Si vacancy's by 0.18 eV (about 5%) in one of 11 Å. The search for forms had one round unless the method says two, and it can miss a lower one, above all in a glass. After one round, a harder search put some charge over 0.1 eV lower in r²SCAN in 18 of 70 random defects, by 0.55 eV on average (19% of those formation energies) and up to 1.3. After two, a third round did so in 8 of 50 others, by 0.47 eV on average (23% of those formation energies) and up to 1.0. A state with fewer than two unpaired electrons had our DFT code's light search for lower electronic states, and its standard one lowered none of 180 such states. In 139 defects, VASP's r²SCAN levels on the same structures differed by 0.02 eV on average (0.8% of the first layer's HSE06 gap).", "notes": ["A level within about 1 eV of an edge of amorphous Si₃N₄ may be that of a carrier which the glass traps by itself, beside the defect.", "In HSE06 the valence band of amorphous Si₃N₄ reaches into the gap of Al₀.₂₅Ga₀.₇₅N, to 0.53 eV, so a level or a Fermi level under that lies in that band."], "conventions": "Edges, levels and orbitals count from each functional's own valence edge of Al₀.₂₅Ga₀.₇₅N, where that layer comes nearest to the defect. A formation energy has the Fermi level there, and exchanges atoms with α-Ga and Si. A solid element has its r²SCAN structure, a dense k-mesh, and no spin unless it's Cr, Mn, Fe, Co or Ni. A hybrid's energy for a metal is a doubtful zero, as the program often warned there of an unstable state, and its search lowered Co and Ni by 0.1 to 0.3 eV an atom. Atoms keep their numbers in the clean stack. The near atoms' places count from the defect's centre, with z across the layers. Each is at its periodic image nearest that, so a bond may cross the cell's edge. An IAO charge is an atom's charge in our DFT code's intrinsic atomic orbitals. A distortion includes any shift of whole layers against each other, which so small a cell can exaggerate.", "the_site_in_the_clean_stack_in_HSE06": {"atoms": [{"atom": "Si192", "bonds_angstrom": ["N 1.692", "N 1.726", "N 1.745", "N 1.840"], "bond_angles_degrees": [103.2, 103.8, 105.0, 108.7, 115.2, 121.4], "iao_charge": 1.42}]}, "band_edges_eV": {"HSE06": {"Al₀.₂₅Ga₀.₇₅N": {"valence": 0.0, "conduction": 3.72}, "amorphous Si₃N₄": {"valence": 0.53, "conduction": 4.97}}, "HISS": {"Al₀.₂₅Ga₀.₇₅N": {"valence": 0.0, "conduction": 4.6}, "amorphous Si₃N₄": {"valence": 0.48, "conduction": 5.76}}, "TASK": {"Al₀.₂₅Ga₀.₇₅N": {"valence": 0.0, "conduction": 3.68}, "amorphous Si₃N₄": {"valence": 0.61, "conduction": 5.12}}, "r²SCAN": {"Al₀.₂₅Ga₀.₇₅N": {"valence": 0.0, "conduction": 2.9}, "amorphous Si₃N₄": {"valence": 0.61, "conduction": 4.16}}, "G₀W₀ from HSE06, in the bulk crystal, on HSE06's scale, with no like correction to the defect's levels": {"known_error": "G₀W₀'s edges aren't shown to be better than the hybrids'. It has no vertex terms or vibrations, its gap of Si is 1.41 eV, or 26% over the 1.12 measured at room temperature, and a start from r²SCAN made seven crystals' gaps 6 to 15% narrower.", "Al₀.₂₅Ga₀.₇₅N": {"valence": -0.83, "conduction": 3.66}}}, "lowest held charges as the Fermi level rises through the gap of Al₀.₂₅Ga₀.₇₅N": {"HSE06": ["0", "−1"], "HISS": ["0", "−1"], "TASK": ["0", "−1"], "r²SCAN": ["−1"]}, "charge_transition_levels": [{"charges": "0/−1", "eV": {"HSE06": 1.03, "HISS": 1.44, "TASK": 0.57}, "against Al₀.₂₅Ga₀.₇₅N": {"in the gap": ["HSE06", "HISS", "TASK"]}, "in_HSE06": {"both_charges_can_be_the_lowest": true, "mass_weighted_distortion_angstrom_root_u": 2.0, "from the edges of Al₀.₂₅Ga₀.₇₅N, eV": {"over_valence": 1.03, "under_conduction": 2.69}, "from the edges of amorphous Si₃N₄, eV": {"over_valence": 0.5, "under_conduction": 3.94}, "at the fixed atoms of charge 0": {"vertical_level_eV": 1.99, "relaxation_energy_eV": 0.96}, "eV in a cell of twice the area": 1.05}}], "charge_states": [{"charge": "0", "formation_energy_eV": {"HSE06": 3.47, "HISS": 3.48}, "in_HSE06": {"net_spin_moment_mu_B": 1, "atoms": [{"atom": "Ga293", "bonds_angstrom": {"N254": 1.816, "N2": 1.853, "N274": 1.87, "N244": 2.166}, "bond_angles_degrees": [102.6, 104.0, 105.1, 106.4, 118.2, 121.5], "iao_charge": 0.83}, {"atom": "N244", "bonds_angstrom": {"Si221": 1.808, "Si219": 1.84, "Ga293": 2.166}, "bond_angles_degrees": [102.4, 110.4, 142.1], "iao_charge": -0.7, "iao_charge_in_the_clean_stack": -1.06}], "new_bonds_angstrom": {"N2–Ga293": 1.85, "N244–Ga293": 2.17, "N254–Ga293": 1.82, "N274–Ga293": 1.87}, "largest_move_of_a_host_atom_angstrom": {"within 5 Å": 0.25, "beyond": 0.13}, "hirshfeld_spins": {"N244": 0.69}, "hyperfine_couplings_MHz": [{"atom": "N244", "isotope": "N-14", "isotropic": 35.9, "principal_values": [-2.8, -1.2, 111.9]}, {"atom": "Ga293", "isotope": "Ga-69", "isotropic": -37.7, "principal_values": [-42.7, -35.5, -35.0]}, {"atom": "Si221", "isotope": "Si-29", "isotropic": 32.3, "principal_values": [30.9, 32.7, 33.3]}, {"atom": "Si219", "isotope": "Si-29", "isotropic": 29.6, "principal_values": [28.2, 29.5, 31.2]}], "localised_orbitals": [{"eV": 1.79, "spin": "down", "filling": 0.0, "share_on_the_near_atoms": 0.81, "largest_shares": {"N244": 0.64}}], "included_correction_for_periodic_images_eV": 0.0, "near_atoms_angstrom": {"Ga293": [0.0, 0.0, 0.0], "N254": [0.37, 1.58, -0.82], "N2": [0.01, -0.05, 1.85], "N274": [1.37, -1.14, -0.57], "N244": [-2.06, -0.35, -0.56], "Si187": [0.73, -1.72, -2.02], "Ga28": [-1.25, 1.33, 2.25], "Si190": [0.68, 1.34, -2.49], "Al16": [-0.33, -1.87, 2.24], "Si209": [-0.6, 2.92, -0.47], "Ga18": [1.84, 0.53, 2.33], "Si221": [-2.16, -2.16, -0.55], "N251": [-0.95, -2.32, -1.92], "Si188": [3.02, -0.96, -0.04], "N258": [0.89, -0.29, -3.1], "Si219": [-3.07, 1.16, -0.27], "N9": [-2.02, -2.34, 1.3]}}, "change of HSE06's formation energy in a cell of twice the area, eV": -0.01}, {"charge": "−1", "formation_energy_eV": {"HSE06": 4.49, "HISS": 4.92, "r²SCAN": 3.89}, "in_HSE06": {"net_spin_moment_mu_B": 0, "atoms": [{"atom": "Ga293", "bonds_angstrom": {"N254": 1.842, "N2": 1.887, "N274": 1.912, "N244": 2.047}, "bond_angles_degrees": [100.0, 101.9, 106.3, 110.8, 112.9, 124.6], "iao_charge": 0.81}], "new_bonds_angstrom": {"N2–Ga293": 1.89, "N244–Ga293": 2.05, "N254–Ga293": 1.84, "N274–Ga293": 1.91}, "largest_move_of_a_host_atom_angstrom": {"within 5 Å": 0.27, "beyond": 0.12}, "included_correction_for_periodic_images_eV": 0.11, "near_atoms_angstrom": {"Ga293": [-0.14, -0.03, -0.06], "N254": [0.39, 1.57, -0.8], "N2": [-0.01, -0.05, 1.83], "N274": [1.33, -1.13, -0.56], "N244": [-2.08, -0.33, -0.65], "Si187": [0.72, -1.74, -2.02], "Si190": [0.7, 1.34, -2.46], "Ga28": [-1.27, 1.32, 2.24], "Al16": [-0.35, -1.86, 2.23], "Ga18": [1.8, 0.53, 2.3], "Si209": [-0.61, 2.9, -0.48], "Si221": [-2.17, -2.06, -0.6], "Si188": [2.99, -0.95, -0.05], "N251": [-0.92, -2.38, -1.95], "Si219": [-3.03, 1.07, -0.26], "N258": [0.91, -0.29, -3.1], "N9": [-2.04, -2.34, 1.32]}}, "change of HSE06's formation energy in a cell of twice the area, eV": 0.02}], "to_add_to_HSE06's_formation_energies_eV": {"with Si from amorphous Si₃N₄ that is in equilibrium with the element N": -2.1}, "charges_tried_and_not_held": {"HSE06": {"+1": "a hole lay in the stack's own filled states, wholly or in part"}, "r²SCAN": {"0": "the charge or a change of bonds went elsewhere in the stack"}}, "agreement_of_the_functionals": {"formation_energies_of_one_sign": "2 of 2"}, "run_times": ["r²SCAN relaxation in our DFT code (292 atoms): 58 s on 16 vCPUs (AMD EPYC).", "search of the defect's forms with the learned potential PET-MAD, 2 runs (292 atoms): 235 to 428 s each on 16 vCPUs (Intel Xeon).", "r²SCAN single point with a search for lower states in our DFT code (292 atoms): 137 s on 16 vCPUs (AMD EPYC).", "r²SCAN rough single points on the proposed forms in our DFT code, 2 runs (292 atoms): 129 to 188 s each on 16 vCPUs (AMD EPYC, AMD EPYC 9755).", "r²SCAN relaxation in our DFT code, 9 runs (292 atoms): 12 to 42 s each on one H100.", "relaxations with a learned potential, and not DFT, 2 runs (292 atoms): 7 to 11 s each on one shared H100.", "r²SCAN single point with a search for lower states in our DFT code (292 atoms): 17 s on one H100.", "HSE06 relaxation in our DFT code (292 atoms): 342 s on 16 vCPUs (AMD EPYC).", "HSE06 single point with a search for lower states in our DFT code (292 atoms): 37 s on one H200.", "HSE06 relaxation in our DFT code, 5 runs (292 to 584 atoms): 17 to 87 s each on one H100.", "HSE06 single point with a search for lower states in our DFT code, 3 runs (292 atoms): 36 to 43 s each on one H100.", "HISS single point with a search for lower states in our DFT code, 2 runs (292 atoms): 54 to 70 s each on one H100.", "HISS single point with a search for lower states in our DFT code (292 atoms): 59 s on one H200.", "TASK single point with a search for lower states in our DFT code, 2 runs (292 atoms): 13 to 24 s each on one H100.", "TASK single point with a search for lower states in our DFT code (292 atoms): 134 s on 16 vCPUs (AMD EPYC).", "HSE06 relaxation in our DFT code (584 atoms): 32 s on one H200."]}